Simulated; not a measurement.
{"formula": "C2H8N2S2Zn2", "space_group": "Pbca", "property": "effective masses", "method": {"name": "r²SCAN+rVV10 without spin–orbit coupling or phonons, as the bare bands' conductivity masses, averaged over each edge's carriers at 300 K", "program": "The DFT code and BoltzTraP2 26.3.1", "known_error": "In our tests against HSE06 with spin–orbit coupling, r²SCAN's mean masses were 8% off for the electrons of 12 semiconductors and 13% off for the holes of nine, which were mostly too light."}, "notes": ["A carrier's mass is the harmonic mean over directions.", "The distance to the next band is the least at one k-point, among the states within 0.1 eV of the edge.", "The remaining notes are on the crystal's structure and ground state.", "The gap in r²SCAN+rVV10 is typically 20 to 30% too narrow, by our tests."], "values": {"electron_mass_mₑ": 0.44, "electron_masses_by_direction_mₑ": {"along a": 0.32, "along c": 0.38, "along b": 0.95}, "electron_density_of_states_mass_mₑ": 0.46, "effective_density_of_conduction_states_at_300_K_per_cm3": 8e+18, "conduction_bottom_at": "Γ", "distance_to_the_next_conduction_band_eV": 0.06, "hole_mass_mₑ": 2.2, "hole_masses_by_direction_mₑ": {"along c": 1.4, "along a": 1.6, "along b": 19}, "hole_density_of_states_mass_mₑ": 2.9, "effective_density_of_valence_states_at_300_K_per_cm3": 1.3e+20, "valence_top_at": "Γ", "distance_to_the_next_valence_band_eV": 0.0}, "structure": {"cell": {"a": 6.156, "b": 17.115, "c": 6.311}, "sites": [["N", "8c", -0.0103, 0.1093, 0.0512], ["H", "8c", 0.0531, 0.5385, 0.7131], ["H", "8c", 0.0367, 0.6114, 0.2889], ["H", "8c", 0.1522, 0.12, 0.029], ["H", "8c", 0.2412, 0.5224, 0.507], ["Zn", "8c", 0.1564, 0.7044, 0.5999], ["C", "8c", 0.0694, 0.5335, 0.5407], ["S", "8c", 0.0255, 0.6836, 0.9413]], "relaxed_in": "r²SCAN+rVV10", "starting_structure": "a measured one from the Crystallography Open Database"}, "ground_state": {"method": "r²SCAN+rVV10", "program": "dft", "energy_above_hull_meV_per_atom": 50, "magnetic_order": "none"}, "run_times": {"this_property": ["r²SCAN+rVV10 single point with band energies, 6 runs (64 atoms, 18 k-points): from 16 s (bands at 24 k-points) to 91 s (bands at 320 k-points) on 16 vCPUs (AMD EPYC), summing to 5.2 min.", "BoltzTraP2, band interpolation and Boltzmann transport (64 atoms, 8 bands, 368 irreducible k-points): 6 s on 4 vCPUs (AMD EPYC).", "Together these used 84 vCPU-minutes."]}}